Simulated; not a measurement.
{"formula": "La2Pt3AgZn4", "space_group": "P-4m2", "property": "relaxed structure and formation energy", "method": {"name": "r²SCAN", "program": "our DFT code", "known_error": "On alloys and other crystals with few anions or none in our tests, it missed measured formation enthalpies by 0.05 eV per atom and volumes by 1.5% on average. Its competing phases and elements may have used any of our builds. Put on one zero, their energies agreed within 0.13 meV per atom in nine of ten, but about one magnetic run in fifty ended in another state."}, "notes": ["A learned potential took the relaxation's first steps, and DFT finished it. No distortion of lower symmetry was looked for, except any that an order of spins or orbitals brings, so the crystal may be unstable against one.", "The values with spin–orbit coupling rest on a further run, with no atom moved. All the others leave it out. In our tests on six compounds, our DFT code and VASP differed by 0.01 eV per atom on average in the coupling's effect on the formation energy.", "The hull is built from a list of measured and predicted phases of these elements, in the same method. Most of those were relaxed by a learned potential and then loosely by DFT, which in a few left the potential's cell as it was.", "In our tests the cohesive energies of 22 transition metals missed by 0.4 eV per atom on average, and a compound carries its elements' errors in proportion.", "The states at the Fermi level are averaged over about 0.1 eV.", "A label such as Pt1 counts that element's sites, in the structure's order.", "The formation energy is relative to double hcp La, fcc Pt, fcc Ag and hcp Zn.", "Our list of phases has no other structure of this formula, so none was compared."], "structure": {"cell": {"a": 4.218, "c": 10.999}, "sites": [["La", "2g", 0, 0.5, 0.2562], ["Pt", "1a", 0, 0, 0], ["Pt", "2g", 0, 0.5, 0.6368], ["Ag", "1b", 0.5, 0.5, 0], ["Zn", "1c", 0.5, 0.5, 0.5], ["Zn", "1d", 0, 0, 0.5], ["Zn", "2g", 0, 0.5, 0.8673]], "relaxed_in": "r²SCAN", "before_relaxation": {"source": "a calculated one from the Alexandria database", "space_group": "P-4m2", "cell": {"a": 4.273, "c": 10.984}, "sites": [["La", "2g", 0, 0.5, 0.2557], ["Pt", "1a", 0, 0, 0], ["Pt", "2g", 0, 0.5, 0.6368], ["Ag", "1b", 0.5, 0.5, 0], ["Zn", "1c", 0.5, 0.5, 0.5], ["Zn", "1d", 0, 0, 0.5], ["Zn", "2g", 0, 0.5, 0.8672]]}}, "values": {"formation_energy_eV_per_atom": -0.741, "energy_above_hull_meV_per_atom": 48, "cohesive_energy_eV_per_atom": 4.11, "band_gap_eV": 0.0, "states_at_fermi_level_per_eV_per_atom": 0.53, "unenhanced_sommerfeld_coefficient_mJ_per_K2_per_mol_of_atoms": 1.25, "density_g_per_cm3": 10.46, "volume_Å3_per_atom": 19.57, "magnetic_order": "none", "formation_energy_with_spin_orbit_eV_per_atom": -0.723, "band_gap_with_spin_orbit_eV": 0.0, "states_at_fermi_level_with_spin_orbit_per_eV_per_atom": 0.55, "dimensions_of_bonding": 3, "is_polar": false, "nearest_neighbours_Å": {"Pt–Zn": 2.54, "Ag–Zn": 2.56, "La–Pt": 3.21}, "neighbours": {"La": "6 Pt (4 at 3.21 and 2 at 3.52 Å), 8 Zn (4 at 3.28 and 4 at 3.41 Å) and 2 Ag at 3.52 Å", "Pt1": "4 Zn at 2.56 Å, 4 Ag at 2.98 Å and 4 La at 3.52 Å [distorted cuboctahedron]", "Pt2": "5 Zn (1 at 2.54 and 4 at 2.59 Å) and 4 La at 3.21 Å", "Ag": "4 Zn at 2.56 Å, 4 Pt at 2.98 Å and 4 La at 3.52 Å [distorted cuboctahedron]", "Zn1 and Zn2": "4 Pt at 2.59 Å, 4 Zn at 2.98 Å and 4 La at 3.41 Å [distorted cuboctahedron]", "Zn3": "3 Pt (1 at 2.54 and 2 at 2.56 Å), 2 Ag at 2.56 Å and 4 La at 3.28 Å"}, "lowest_mixture_of_other_formulas": [{"formula": "La3Pt4Zn4", "space_group": "Immm", "share_of_atoms": 0.55, "formation_energy_eV_per_atom": -0.963, "structure_is_from": "the Materials Project"}, {"formula": "LaPt2Zn4", "space_group": "P4_2/mnm", "share_of_atoms": 0.35, "formation_energy_eV_per_atom": -0.74, "structure_is_from": "Alexandria"}, {"formula": "Ag", "share_of_atoms": 0.1}], "energy_above_that_mixture_meV_per_atom": 48}, "notes_on_the_results": {"notes": ["No lower state came from starting with parallel or opposed spins."]}, "run_times": {"relaxation_and_ground_state": ["The learned potential PET-MAD, first guess at the structure, which DFT may not use (10 atoms): 15 s on 4 vCPUs (AMD EPYC).", "Our DFT code, r²SCAN single point, 8 runs (10 atoms): from 15 s (196 k-points, light settings) to 38 s (196 k-points, spin-polarised, light settings) on 4 vCPUs (AMD EPYC), summing to 3.4 min.", "Our DFT code, r²SCAN single point, 4 runs (20 atoms, spin-polarised, light settings): from 11 s (98 k-points) to 27 s (108 k-points) on 16 vCPUs (AMD EPYC), summing to 77 s.", "Our DFT code, r²SCAN relaxation (10 atoms, 196 k-points, 6 steps): 36 s on 4 vCPUs (AMD EPYC).", "Our DFT code, r²SCAN relaxation (10 atoms, 432 k-points, 5 steps): 20 s on 16 vCPUs (AMD EPYC).", "Our DFT code, r²SCAN single point with band energies (10 atoms, 256 k-points, bands at 115 k-points): 16 s on 16 vCPUs (AMD EPYC).", "Our DFT code, r²SCAN single point with density of states (10 atoms, 147 k-points, 1,176-point k-mesh for the density of states): 13 s on 16 vCPUs (AMD EPYC).", "Our DFT code, r²SCAN+SOC single point with density of states (10 atoms, 147 k-points, 1,176-point k-mesh for the density of states): 42 s on 16 vCPUs (AMD EPYC).", "Together these used 62 vCPU-minutes."]}}